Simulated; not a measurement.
{"formula": "Mg2ZnSe2S", "space_group": "Cmc2_1", "property": "point defect", "of": {"defect": "Li on Mg's site"}, "method": {"name": "HSE06 supercell at one k-point, with the atoms held where r²SCAN left them after a search in PBEsol, and corrected for its size", "program": "VASP 6.6.1, with our DFT code for the band gap and the permittivities, and pydefect 0.10.1 for the correction", "known_error": "Only two deep acceptors' levels were checked, which were 0.06 and 0.13 eV deeper than measured; it binds localised holes less deeply than our study in r²SCAN, by up to 2 eV in the widest gaps."}, "notes": ["Charges from +3 to −1 were calculated, in a supercell of 48 atoms whose images lie 9.6 Å apart. There, at one mean-value k-point, away from Γ, VASP relaxed 16 defect structures with PBEsol, and then, with r²SCAN, the best at each charge that the defect held. A relaxation stops, often at its first step in the second functional, once it is predicted to gain under 4 meV more in the first or 8 meV in the second, and that gain is counted. One that runs out of steps may have up to 50 meV left. The size correction (after Kumagai and Oba) uses a static permittivity of 7.2 to 7.8 by axis.", "Only the nearest neighbours are listed, so longer bonds may be left out.", "The remaining notes are on the crystal's structure and ground state.", "The gap in r²SCAN is typically 20 to 30% too narrow, by our tests."], "caution": "Some of these results are doubtful; see the notes after them.", "structure": {"cell": {"a": 12.335, "b": 7.063, "c": 6.575}, "sites": [["Mg", "8b", 0.1598, 0.1744, 0], ["Zn", "4a", 0, 0.3483, 0.4813], ["Se", "8b", 0.1596, 0.1752, 0.6086], ["S", "4a", 0, 0.3472, 0.1233]], "relaxed_in": "r²SCAN", "starting_structure": "a calculated one from the Alexandria database"}, "values": {"host_band_gap_eV": 3.53, "stable_charges": [0, -1], "further_charges_may_be_stable": true, "transition_levels": [{"charges": "0/-1", "above_valence_band_eV": null, "below_conduction_band_eV": null}]}, "ground_state": {"method": "r²SCAN", "program": "our DFT code", "energy_above_hull_meV_per_atom": 30, "magnetic_order": "none"}, "notes_on_the_results": {"notes": ["VASP then ran HSE06 on two of the defect's structures and on the perfect cell, with the atoms held. Those are the states that were stable in r²SCAN or might become so, and the hybrid hasn't tested any other charge. The valence-band top is the perfect cell's highest level, moved by r²SCAN's step from its k-point to the true top, and the gap of 3.5 eV is HSE06's by our DFT code.", "As the Fermi level rises through the gap, the defect's charge goes from 0 to −1. (0/−1) isn't settled: at a charge of 0, the study in r²SCAN, with self-interaction taken out, traps its hole, and the hybrid binds it less than that study does, and by under 0.6 eV if at all, on a structure from that study. It isn't known whether the defect can turn positive.", "Counting from the valence-band top, the study from r²SCAN's energies, in the same gap, has (0/−1) at 0.94 eV. That study's energy at a charge of 0 isn't plain r²SCAN's, whose self-interaction tends to spread a carrier. The trapped hole's energy is taken from its orbital, as calculated in the same structure without that carrier.", "At a charge of −1, it has 1 S at 2.40 Å and 3 Se at 2.54 Å, where Mg had 1 S at 2.46 Å and 3 Se at 2.57 Å.", "With self-interaction taken out, the study in r²SCAN traps a hole 0.94 eV from the valence-band top, at a charge of 0. Methods can differ by half an eV or more on such a carrier, even on one structure.", "These further numbers aren't settled. A state at a charge of 0 isn't counted, since a carrier is bound less than in r²SCAN with its self-interaction taken out. If it is counted, then by HSE06's own states, at 0 and −1, (0/−1) lies 0.51 eV above the valence-band top.", "No starting structure put a second hole into the first one's distortion, so a state with two may lie lower than any here, which would deepen its level or add one.", "HSE06 often makes so wide a gap too narrow, by a few tenths of an eV or, in the widest, by over 2 eV, so levels may lie further from one edge or both than is given, and one just inside the true gap may be missed."]}, "run_times": {"this_property": ["Our DFT code, r²SCAN single point (12 atoms, 36 k-points): 10 s on 4 vCPUs (AMD EPYC).", "Our DFT code, HSE06 single point (12 atoms, 3×3×3 k-mesh): 38 s on 16 vCPUs (AMD EPYC).", "Our DFT code, r²SCAN single point with band energies (12 atoms, 64 k-points, bands at 4 k-points): 14 s on 4 vCPUs (AMD EPYC).", "Our DFT code, r²SCAN DFPT Γ-point phonons, permittivity and Born charges with their ground state (12 atoms, 36 k-points, further k-points of its own for the field's response): 40 s on 16 vCPUs (AMD EPYC).", "pydefect, finite-size charge corrections, 26 runs: 2 to 5 s each on 4 vCPUs (AMD EPYC), summing to 80 s.", "Its runs, timed or not, include those on the perfect crystal, and the semilocal search for the defect's structures."]}}